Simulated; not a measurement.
{"formula": "Y6SnGe2Te3", "space_group": "C2/m", "property": "Mössbauer parameters", "of": {"nucleus": "119Sn"}, "method": {"name": "r²SCAN+rVV10", "program": "dft", "known_error": "In our tests its isomer shifts missed 27 measured ones by 0.12 mm/s on average, and its splittings were typically a quarter off, and too large for tin(II)."}, "notes": ["The parameters are for atoms at rest. Velocities are for the γ ray of 23.87 keV. The splitting has the sign of eQVzz, for the excited level's tabulated quadrupole moment Q of −132 mb (Stone, IAEA, INDC(NDS)-0833, 2021).", "The isomer shift is against CaSnO₃ or SnO₂, from the density at the nucleus by a straight line that is fitted to the measured shifts of 27 sites. How well it ranks similar crystals hasn't been tested.", "Spin–orbit coupling is left out, which can move the gradients at and beside Sn and Te. In our tests it moved some heavy elements' by next to nothing, and Bi's in Bi₂Se₃ by over half."], "structure": {"cell": {"a": 18.846, "b": 4.266, "c": 8.687, "beta": 104.04}, "sites": [["Y", "4i", 0.1656, 0, 0.1067], ["Y", "4i", 0.1744, 0, 0.5667], ["Y", "4i", 0.491, 0, 0.7522], ["Sn", "2a", 0, 0, 0], ["Ge", "4i", 0.3323, 0, 0.6642], ["Te", "2c", 0, 0, 0.5], ["Te", "4i", 0.3351, 0, 0.1673]], "relaxed_in": "r²SCAN+rVV10", "starting_structure": "a calculated one from the Alexandria database"}, "values": {"sites": {"Sn": {"isomer_shift_mm_per_s": 1.91, "quadrupole_splitting_mm_per_s": -0.27, "Vzz_1e21_V_per_m2": 3.13, "asymmetry": 0.53, "Vzz_axis": "along b"}}}, "ground_state": {"method": "r²SCAN+rVV10", "program": "dft", "energy_above_hull_meV_per_atom": 12, "magnetic_order": "none"}, "notes_on_the_results": {"notes": ["By Löwdin's projections, Sn's valence shell holds 1.38 s and 3.37 p electrons, of which the p orbital along the axis of Vzz holds 1.08 electrons, and the two across it 1.14 each on average. These counts move charge from anions to cations, so they compare only between sites with like neighbours, and to about 0.03 electron. In our tests an imbalance of under 0.2 electron followed the gradient poorly. In a few test crystals an s electron was worth about +3.6 mm/s of shift, and a p electron −0.4."]}, "run_times": {"this_property": ["r²SCAN+rVV10 single point with electric field gradients, 2 runs (12 atoms): 12 s (288 k-points) and 18 s (600 k-points) on 16 vCPUs (AMD EPYC).", "r²SCAN+rVV10 single point (12 atoms, 288 k-points): 32 s on 16 vCPUs (Intel Xeon).", "Together these used 17 vCPU-minutes."]}}